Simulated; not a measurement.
{"formula": "Ca2Pd5Cu2In", "space_group": "P4/mbm", "property": "dilute substitutional solute", "of": {"solute": "Sn"}, "method": {"name": "r²SCAN supercell, relaxed in a fixed cell and corrected for its strain", "program": "dft", "known_error": "In pure non-magnetic metals, plain r²SCAN missed 22 measured heats of solution by 0.13 eV on average and up to 0.5, 32 changes of volume by 0.6 Å³ and up to 3.8, with transition metals' the worst, and 18 bindings with a vacancy by 0.07 eV and up to 0.2, and all three heats at saturation were 0.3 to 0.7 eV too high; no compound was checked."}, "notes": ["One atom of Sn took the place of one of In or Cu or Pd or Ca in a supercell of 60 atoms that repeats every 9.5 Å, and the atoms were relaxed in the fixed cell. Each of five unlike sites was calculated.", "An element's sites are numbered in the order in which the structure lists them."], "values": {"replaces": "In", "heat_of_solution_from_its_element_eV": -1.03, "chemical_potential_of_the_replaced_atom_for_that_heat_from_its_element_eV": -0.93, "heat_of_solution_at_saturation_eV": -0.01, "change_of_volume_Å3_per_solute_atom": -0.5}, "structure": {"cell": {"a": 9.48, "c": 3.837}, "sites": [["Ca", "4g", 0.1741, 0.6741, 0], ["Pd", "2c", 0, 0.5, 0.5], ["Pd", "8j", 0.0676, 0.2075, 0.5], ["Cu", "4g", 0.3768, 0.8768, 0], ["In", "2a", 0, 0, 0]], "relaxed_in": "r²SCAN", "starting_structure": "a calculated one from the Alexandria database"}, "ground_state": {"method": "r²SCAN", "program": "dft", "energy_above_hull_meV_per_atom": 0, "magnetic_order": "none"}, "notes_on_the_results": {"notes": ["Its heat of solution on In is −1.03 eV, counted from grey Sn (space group Fd-3m), so dissolving it gives off heat. That is for the growth of the host that favours the solute most, with a chemical potential, counted from the element at 0 K, of −0.93 eV for In, in equilibrium with elemental Cu, solid CaPd₂ from the Materials Project and solid Pd₂CuIn from OQMD. The heat would be −0.29 eV on Cu, −0.18 eV on Pd2, −0.10 eV on Pd1 and 0.06 eV on Ca, in the growth that favours each. So those differences needn't be site preferences. The Sn prefers the site of In to that of Cu by 0.77 eV where the host is grown poorest in In or Ca, the site of In to that of Cu by 0.66 eV where it is poorest in Cu, and the site of In to that of Cu by 0.64 eV where it is poorest in Pd. At saturation the heat on In is −0.01 eV, with chemical potentials, counted from the elements at 0 K, of −0.96 eV for Sn and −0.86 eV for In, in equilibrium with solid Ca₂Pd₅Cu₂Sn from Alexandria. That heat depends on how stable solid Ca₂Pd₅Cu₂Sn really is, for which only a predicted structure was used. With little or no cost even then, it may dissolve far beyond the dilute limit, or form a compound that isn't listed. r²SCAN puts grey tin about 0.1 eV too low beside the metal, which raises a heat that is counted from it.", "With the Sn on In, relaxing moves the nearest atoms: 8 Pd by 0.01 Å inwards. The Sn stays on the site, and as nearest neighbours has 8 Pd at 2.81 Å. By the cell's stress and the host's bulk modulus, each atom of Sn would shrink the crystal by 0.5 Å³, or 3% of a mean atom's volume. This state has no moments, and no run started with one on the solute.", "On Cu the Sn would change the volume by +12.7 Å³, and has 6 Pd at 2.62 Å and 3 Ca at 2.91 to 3.05 Å. On Pd2 it would change the volume by +8.4 Å³, and has 2 Cu at 2.59 Å, 4 Pd at 2.82 to 3.01 Å and 2 In at 2.98 Å. On Pd1 it would change the volume by +8.0 Å³, and has 4 Cu at 2.55 Å, 4 Pd at 2.82 Å and 4 Ca at 3.17 Å. On Ca it would change the volume by −4.3 Å³, and has 3 Cu at 2.60 to 2.72 Å and 10 Pd at 2.93 to 3.19 Å.", "No site between the atoms was calculated. Each cell was relaxed again after the Sn had been pushed 0.3 Å off its place, so that no symmetry could hold it. That gained no more than 0.02 eV. A lower form may still have been missed. Zero-point motion and the entropy of vibrations are left out."]}, "run_times": {"this_property": ["Choice of a supercell: 3 s on 16 vCPUs (AMD EPYC).", "r²SCAN single point, 13 runs: from 31 s (20 atoms, 450 k-points) to 5.3 min (60 atoms, 150 k-points) on 16 vCPUs, summing to 29 min.", "r²SCAN relaxation in a fixed cell, 15 runs (60 atoms, 3×3×3 k-mesh): from 25 s (4 steps) to 3.9 min (5 steps) on 16 vCPUs, summing to 23 min.", "Together these used 14 vCPU-hours.", "Its runs, timed or not, include those on the perfect crystal, but not any shared ones behind its elements' energies and its competing phases."]}}